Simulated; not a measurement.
{"formula": "La4ZnSi", "space_group": "F-43m", "property": "orbital make-up of the electronic states", "method": {"name": "r²SCAN, with Löwdin's projections of the states", "program": "our DFT code", "known_error": "In our tests on 61 crystals, our DFT code and VASP agreed within 0.05 eV on a centre and 1 point on a share nine times in ten, but another choice of orbitals often changes a share by 10 to 60% of itself, and typically moves a centre by 0.1 eV, or by 0.3 for an early metal's d and 0.7 for a metal's p."}, "notes": ["Our DFT code projects the states on free atoms' orbitals, made orthogonal by Löwdin's method, and our own script averages over energy, so counts and shares are approximate.", "A shell's centre is the mean energy of the middle 80% of its filled states, over all its element's atoms, and its marks are the means around their 10% and 90% points. Its count includes its share of the bonds, so a formally empty shell has one too.", "In our tests against measurement (in arXiv:1505.05245 and arXiv:2007.11150), r²SCAN put the d states of Zn and Cd 1.6 to 3.2 eV too high.", "Energies are from the Fermi level, and states are counted down to −12 eV, or −17 for La 5d, Zn 3d and Si 3p. A shell may have gaps between its marks, so its centre is a mean and needn't be a level. Weight in a distant band can pull a mark far out, and the centre too.", "Densities of states are of both spins, and are converged to about 5%, except beside narrow peaks and in dips. Those at the Fermi level are averaged over about 0.1 eV, so beside a steep edge they take in its tail.", "The rest of the states lies in shells that aren't named, such as most elements' outer s, or in no orbital, as between the atoms. Most metals' empty p shells aren't projected on, so their neighbours' counts and shares take in part of that weight.", "The d shell of La is wide enough to take in part of the neighbours' states, so its weight in the filled states and at the Fermi level can be too high.", "The f shell of La is empty in the free atom, so its count is mixed in from other states, and its weight in the filled states and at the Fermi level depends much on the projection."], "caution": "The crystal's structure or ground state is in some doubt; see the notes after the results.", "structure": {"cell": {"a": 14.35}, "sites": [["La", "16e", 0.1138, 0.1138, 0.1138], ["La", "24f", 0.3108, 0, 0], ["La", "24g", 0.5591, 0.25, 0.25], ["Zn", "16e", 0.3344, 0.3344, 0.3344], ["Si", "16e", 0.8956, 0.8956, 0.8956]], "relaxed_in": "r²SCAN", "starting_structure": "a calculated one from the Alexandria database"}, "values": {"filled_shells": {"La 5d": {"electrons_per_atom": 2.3, "centre_eV": -1.25, "lower_mark_eV": -4.1, "upper_mark_eV": -0.2}, "La 4f": {"electrons_per_atom": 0.1, "centre_eV": -0.94, "lower_mark_eV": -3.1, "upper_mark_eV": -0.2}, "Zn 3d": {"electrons_per_atom": 10.0, "centre_eV": -6.97, "lower_mark_eV": -7.0, "upper_mark_eV": -6.9}, "Si 3p": {"electrons_per_atom": 2.9, "centre_eV": -1.78, "lower_mark_eV": -2.6, "upper_mark_eV": -0.6}}, "states_at_the_fermi_level_per_eV_per_atom": 0.81, "mean_states_per_eV_per_atom_in_ranges_from_the_fermi_level": {"−1.5 to 0 eV": 0.96, "−0.3 to 0 eV": 0.86, "0 to 0.3 eV": 1.05, "0 to 1.5 eV": 1.37}, "shares_at_the_fermi_level_percent": {"La 5d": 74, "La 4f": 7, "Si 3p": 5, "the rest": 13}, "states_at_the_fermi_level_per_eV_per_atom_of_its_element": {"La 5d": 0.9, "La 4f": 0.082, "Zn 3d": 0.01, "Si 3p": 0.25}}, "ground_state": {"method": "r²SCAN", "program": "our DFT code", "energy_above_hull_meV_per_atom": 106, "magnetic_order": "ferromagnetic", "kind_of_order_is_decided_in_this_method": false}, "notes_on_the_results": {"notes": ["Within 1.5 eV of the Fermi level the density of states, per eV and atom and averaged over about 0.1 eV, is highest (2.11) at the upper end of that range. Within 1.5 eV of the Fermi level it is lowest (0.67) at −1.35 eV.", "The remaining notes are on the crystal's structure and ground state.", "The magnetic order is undecided, since the lowest states are too close to rank with confidence. DFT often gives a metal weak moments that the real one lacks, so this one's may not be real."]}, "run_times": {"this_property": ["Our DFT code, r²SCAN single point with density of states (24 atoms, 5×5×5 k-mesh, 8×8×8 k-mesh for the density of states, spin-polarised): 6.2 min on 16 vCPUs (Intel Xeon)."]}}